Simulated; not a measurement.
{"property": "XPS core-level shifts at a defect", "host": "β-Si₃N₄", "formula": "Si3N4", "space_group": "P6_3/m", "defect": "Ti on a site of Si", "symbol": "Ti_Si(0)", "charge": 0, "series": ["Core-level shifts of the host's atoms around a guest on a site of Si in β-Si₃N₄"], "method": "Every value is calculated by DFT, and not measured, in the plane-wave PAW program VASP 6.6.1. The cell has 168 sites, on a lattice from r²SCAN in our DFT code, with one mean-value k-point, a cutoff of 410 eV and the PAW files N, Si_GW and Ti_sv. The start is the lowest state of this charge in an earlier search of many sites, shapes and spins, in r²SCAN and HSE06. Its relaxation is in the meta-GGA r²SCAN, as a closed shell. That state's bonds, charges and core levels are used to choose at most three atoms, within 5.5 Å of the defect. On that structure, r²SCAN, the screened hybrid HSE06 and the GGA PBEsol give each one's binding energy as the difference of two total energies (ΔSCF), without and with a whole core hole. Its electron leaves the cell, the valence electrons relax, and the atoms and the other core electrons are held. The hole has no spin, and there is no spin–orbit coupling. Such an energy holds a constant of the PAW file, so only its shift is given, from a reference in the same supercell. Our own code aligns each cell with the perfect one by its far atoms' core levels, and takes out the potential of a charged defect's images, as Kumagai and Oba's point charges (Phys. Rev. B 89, 195205) in the crystal's calculated static permittivity. Bader charges are from critic2, with the smooth valence density summed in the whole density's basins, so they can differ from all-electron ones. The warm-ups start from neutral atoms' density, which in a charged cell draws a harmless warning from VASP's mixer (BRMIX).", "definitions": "A positive shift is to a higher binding energy. It's that between two peaks of one sample, with one Fermi level, in the limit of few defects. A defect that moves the Fermi level also moves all the peaks together, which isn't counted. A charged defect's own potential is counted, with no screening by free carriers or by a nearby defect of the other sign. The initial-state part is from the Kohn–Sham core level in the ground state, and the screening part is the rest, which is negative where the electrons screen the hole better than at the reference. The final state is the one that an SCF with a closed shell reached, and there are no satellites, widths or intensities. Few atoms lie beside a dilute defect, so a shift doesn't show that its peak could be seen. A small v is a vacancy.", "lab_check": "This method missed its lab check, whose mark was a mean miss of 25%. On 36 shifts of a host's atom with one or two known bonds changed, r²SCAN's mean miss was 0.63 eV, or 56% of the measured shifts' mean size (59% in HSE06 and 52% in PBEsol). Of the 34 that were measured at 0.3 eV or more, it gave 33 the right sign and 1 almost no shift, but it gave the smaller shift of Si–H in silicon the wrong sign. All are lines of O, C, Si, Ge or As, so no metal's line was checked, and none was measured at a lone defect in a bulk crystal. They are of the same bond at a surface, at an interface or in a film, where its strain, screening and charge differ. Our shift was too large in 13 of the 14 where our defect was charged (mostly O–H), and too small in 15 of the 22 where it was neutral. On 6 shifts between two forms of a guest, mostly in heavily doped or implanted samples, r²SCAN's mean miss was 2.55 eV (89%), with every sign right. Most of that miss is from two shifts in SiO₂ between forms of opposite charge, which it made about 2.5 times too large.", "known_error": "In our tests in r²SCAN, a cell about twice as large moved 35 shifts at 16 charged defects by a mean 0.02 eV (1.5% of their mean size) and at most 0.08, and 12 shifts at 6 neutral ones by a mean 0.04 eV (6%) and at most 0.15, at a deep defect in silicon. A cutoff of 600 eV with harder PAW files for the light elements moved 20 shifts by a mean 0.01 eV (0.7%). Like atoms' core levels in the perfect cells differ by up to 0.04 eV, and mostly by under 0.01, so a shift of under 0.1 eV means little. Searching 61 defects again, with three times the random moves, found a lower state at 7 of their 183 stable charges (4%).", "notes": ["Ti's own line isn't given, as this defect is the reference for Ti's other forms in this crystal."], "lines": [{"line": "N 1s", "atom": "N2", "which": "the N whose bonds the defect changes most, or one of several such, which is on or near a site of its own, 1.9 Å from the nearest part of the defect", "neighbours_in_r²SCAN": "2 Si at 1.71 Å and 1 Ti at 1.88 Å", "Bader_charge_in_r²SCAN_e": -2.05, "against": "the line of N on the same kind of site in the perfect crystal", "shift_eV": {"r²SCAN": -0.6, "HSE06": -0.57, "PBEsol": -0.58}, "shift_from_the_mean_line_of_all_its_sites_eV": {"r²SCAN": -0.91, "HSE06": -0.88, "PBEsol": -0.86}, "agreement_between_methods": "The three methods agree on the sign. They span 0.03 eV, or 5% of their mean size.", "parts_in_r²SCAN_eV": {"initial_state": -0.22, "screening": -0.38}, "alignment_and_images_included_in_r²SCAN_eV": 0.03, "reference_sites_in_r²SCAN": [{"share": 0.75, "neighbours": "3 Si at 1.73 to 1.74 Å", "Bader_charge_e": -2.31, "shift_from_the_mean_eV": 0.1}, {"is_this_atom's": true, "share": 0.25, "neighbours": "3 Si at 1.73 Å", "Bader_charge_e": -2.31, "shift_from_the_mean_eV": -0.3}]}, {"line": "N 1s", "atom": "N8", "which": "of the N at and around the defect, the one with the largest positive initial-state shift, which is on or near a site of its own, 3.0 Å from the nearest part of the defect", "neighbours_in_r²SCAN": "3 Si at 1.75 Å", "Bader_charge_in_r²SCAN_e": -2.31, "against": "the line of N on the same kind of site in the perfect crystal", "shift_eV": {"r²SCAN": 0.16, "HSE06": 0.17, "PBEsol": 0.15}, "shift_from_the_mean_line_of_all_its_sites_eV": {"r²SCAN": 0.26, "HSE06": 0.27, "PBEsol": 0.24}, "agreement_between_methods": "The three methods agree on the sign. They span 0.02 eV, or 13% of their mean size.", "parts_in_r²SCAN_eV": {"initial_state": 0.25, "screening": -0.09}, "alignment_and_images_included_in_r²SCAN_eV": 0.03, "reference_sites_in_r²SCAN": [{"is_this_atom's": true, "share": 0.75, "neighbours": "3 Si at 1.73 to 1.74 Å", "Bader_charge_e": -2.31, "shift_from_the_mean_eV": 0.1}, {"share": 0.25, "neighbours": "3 Si at 1.73 Å", "Bader_charge_e": -2.31, "shift_from_the_mean_eV": -0.3}]}], "structure_in_r²SCAN": {"shape": "One Ti lies on a 4-fold site of Si, with 4 N at 1.88 Å.", "largest_force_eV_per_Å": 0.02, "triplet_above_the_closed_shell_at_this_structure_and_k_point_eV": 3.51, "nearest_and_most_shifted_atoms": {"columns": "atom, x, y and z (Å from the defect's middle), Bader charge (e), and initial-state shift (eV; N 1s and Si 2p) from its own site in the perfect crystal, or for one of the defect's own atoms from its reference", "rows": ["Ti1 0.000 0.000 0.000 +2.04 –", "N2 1.444 -1.203 -0.001 -2.05 -0.22", "N3 -0.054 0.966 1.611 -2.06 -0.34", "N4 -0.054 0.966 -1.612 -2.06 -0.34", "N5 -1.507 -1.132 0.001 -2.06 -0.10", "Si6 -0.043 -0.063 2.968 +3.09 -0.12", "Si7 -0.043 -0.064 -2.968 +3.09 -0.12", "N8 2.696 1.275 -0.001 -2.31 +0.25", "Si9 2.975 -0.449 -0.002 +3.09 -0.02", "Si10 -0.249 2.662 -1.491 +3.08 -0.04", "Si11 -0.248 2.663 1.492 +3.08 -0.04", "Si12 1.157 -2.885 0.002 +3.09 -0.11", "Si13 -2.267 -1.603 -1.470 +3.09 -0.04", "Si14 -2.267 -1.604 1.471 +3.09 -0.04", "N15 -1.078 3.045 0.001 -2.31 +0.15", "N16 1.339 -1.109 2.914 -2.31 +0.07"]}, "primitive_cell_Å": ["0.0000 0.0000 -2.9061", "3.8027 -6.5865 0.0000", "-7.6055 0.0000 0.0000"], "supercell_matrix": [[0, 2, 1], [0, 1, -1], [-4, -1, 0]], "nearest_image_Å": 13.2}, "run_times": ["r²SCAN relaxation in VASP, with core levels and a triplet's single point (168 atoms): 665 s on 16 vCPUs (AMD EPYC).", "r²SCAN relaxation of the perfect cell in VASP, with core levels and Bader charges (168 atoms): 447 s on 16 vCPUs (AMD EPYC).", "r²SCAN single point in VASP, and its Bader charges in critic2, 2 runs (168 atoms): 176 to 265 s each on 16 vCPUs (AMD EPYC, Intel Xeon).", "r²SCAN single points without a core hole and with each, in VASP, from a semilocal warm-up, 2 runs (168 atoms): 740 to 1,127 s each on 16 vCPUs (AMD EPYC, Intel Xeon).", "HSE06 single point without a core hole, in VASP, from a semilocal warm-up, 2 runs (168 atoms): 684 to 847 s each on 16 vCPUs (AMD EPYC, Intel Xeon).", "HSE06 single point with a core hole, in VASP, from a semilocal warm-up, 4 runs (168 atoms): 758 to 873 s each on 16 vCPUs (AMD EPYC, Intel Xeon).", "PBEsol single points without a core hole and with each, in VASP, from a semilocal warm-up, 2 runs (168 atoms): 309 to 375 s each on 16 vCPUs (Intel Xeon).", "PBEsol single point without a core hole, in VASP, from a semilocal warm-up (168 atoms): 168 s on 16 vCPUs (AMD EPYC)."]}